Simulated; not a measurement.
{"formula": "Sr3CaHf4O12", "space_group": "Pm", "property": "point defect", "of": {"defect": "N on O's site", "site": ["O", "2c", 0.7085, 0.2872, 0.6882]}, "method": {"name": "r²SCAN supercell at one k-point, searched from several starting structures in PBEsol, relaxed in VASP, given its energies by single points in our DFT code, corrected for its size, and set against HSE06's band edges", "program": "VASP 6.6.1 for the supercells' structures, with our DFT code for their energies, our DFT code for the band edges and the permittivity, and pydefect 0.10.1 for the correction", "known_error": "Twenty-four acceptors' levels were 0.26 eV from measured ones on average, and mostly too deep; formation energies were 0.5 eV off for Schottky and Frenkel pairs, nearly all in halides, and a like calculation of neutral oxygen vacancies was 0.8 eV off. All those tests but the oxygen vacancies' had VASP's energies for the supercells, and not our DFT code's. The cells weren't relaxed again in our DFT code, which would usually change the energies only slightly. A capture's relaxation and emission peak are more sensitive to that."}, "notes": ["No charge more positive than +3 was calculated, though it may reach one, so a level may be missing, and the formation energy too high. Each charge's spin was chosen at a k-point that splits degenerate levels, and in PBEsol unless another came close there, so a higher one may be the true one. Only the nearest neighbours are listed, so longer bonds may be left out. HSE06 often makes so wide a gap too narrow, by a few tenths of an eV or, in the widest, by over 2 eV, so levels may lie further from one edge or both than is given, and one just inside the true gap may be missed. The edges' error also passes into the formation energies of charged states, and of those with a shallow or localised carrier.", "The remaining notes are on the crystal's structure and ground state.", "The gap in r²SCAN is typically 20 to 30% too narrow, by our tests."], "caution": "Some of these results are doubtful; see the notes after them.", "values": {"host_band_gap_eV": 5.91, "stable_charges": null, "transition_levels": [{"charges": "+3/+2", "above_valence_band_eV": 1.5, "below_conduction_band_eV": 4.41}, {"charges": "+2/0", "above_valence_band_eV": null, "below_conduction_band_eV": null}, {"charges": "0/-1", "above_valence_band_eV": 2.22, "below_conduction_band_eV": 3.69}], "formation_energy_with_fermi_level_at_valence_band_top_eV": {"+3": null, "+2": null, "+1": 0.64, "0": 2.26, "-1": 4.48}, "formation_energy_with_fermi_level_in_mid_gap_eV": 1.52, "growth_for_these_energies": {"favours_the_defect": "most", "chemical_potentials_from_elements_at_0_K_eV": {"N": -1.03, "O": -4.35}, "in_equilibrium_with": ["the phases into which the crystal would decompose, in its place", "N₂ gas at 1000 K and 1 bar", "solid CaHfO₃ from the Materials Project", "solid CaHfN₂ from the Materials Project"]}, "unpaired_electrons": {"+3": null, "+2": null, "0": 1, "-1": 0}, "capture_of_a_carrier": {"charge_before": 0, "captures": "electron", "zero_phonon_line_eV": 3.69, "relaxation_energy_eV": null, "mean_phonon_energy_meV": null, "huang_rhys_factor": null, "classical_barrier_to_nonradiative_capture_eV": null, "emission_peak_if_radiative_eV": null, "emission_width_at_300_K_eV": null}}, "structure": {"cell": {"a": 5.718, "b": 8.121, "c": 5.782, "beta": 90.16}, "sites": [["Sr", "1a", 0, 0, 0], ["Sr", "1a", 0.4846, 0, 0.507], ["Sr", "1b", 0.4981, 0.5, 0.4436], ["Ca", "1b", 0.9856, 0.5, 0.9306], ["Hf", "2c", 0.4928, 0.2525, 0.9738], ["Hf", "2c", 0.9938, 0.2519, 0.4712], ["O", "1a", 0.5635, 0, 0.9655], ["O", "1a", 0.9202, 0, 0.4485], ["O", "1b", 0.0655, 0.5, 0.5124], ["O", "1b", 0.3994, 0.5, 0.9856], ["O", "2c", 0.2092, 0.2093, 0.757], ["O", "2c", 0.2846, 0.2158, 0.2631], ["O", "2c", 0.7085, 0.2872, 0.6882], ["O", "2c", 0.7877, 0.3009, 0.1794]], "relaxed_in": "r²SCAN", "starting_structure": "a calculated one from the Materials Project"}, "ground_state": {"method": "r²SCAN", "program": "our DFT code", "energy_above_hull_meV_per_atom": 8, "magnetic_order": "none"}, "notes_on_the_results": {"notes": ["Charges from +3 to −1 were calculated, in a supercell of 80 atoms whose images lie 11.4 Å apart. There, at one mean-value k-point, away from Γ, VASP relaxed 21 defect structures with PBEsol, and then, with r²SCAN, the best at each charge that the defect held. A relaxation stops, often at its first step in the second functional, once it is predicted to gain under 4 meV more in the first or 8 meV in the second, and that gain is counted. One that runs out of steps may have up to 50 meV left. The size correction (after Kumagai and Oba) uses a static permittivity of 26 to 33 by axis. Of three sites it is on the one that is lowest at a charge of −1, by 0.02 and 0.09 eV in PBEsol. Its other charges were started only there, and on another site its levels may differ. Of the eight sites that O has, only three were calculated.", "Aligned by the mean electrostatic potential, HSE06's valence-band top lies 0.75 eV below r²SCAN's, and its conduction-band bottom 0.29 eV above r²SCAN's, whose gap is 4.87 eV with the supercell's settings. These values leave out spin–orbit coupling, which narrows the ground state's gap by 0.09 eV. Unless it is said below, a deep level stays put while those edges move, so its depth changes by that edge's shift.", "The formation energies and levels are from single points in our DFT code with r²SCAN, at the same k-point, on the structures that VASP relaxed: the perfect cell's and the defect's at charges of +3, +2, +1, 0 and −1. The elements' energies are our DFT code's too, as the chemical potentials are. The structures, the spins, the orbitals that decide which states count and the relaxation that follows a capture are VASP's. So are r²SCAN's own gap and band edges above.", "A charge between +2 and 0 may be stable too.", "At a charge of −1, it has 2 Hf at 2.03 Å and 1 Sr at 2.57 Å, where O had 2 Hf at 2.08 Å and 1 Sr at 2.53 Å. At a charge of 0, with one unpaired electron and 70% of the atoms' spin on one N, it has 2 Hf at 2.15 Å and 1 Sr at 2.63 Å, where O had 2 Hf at 2.08 Å and 1 Sr at 2.53 Å. At a charge of +2, with one unpaired electron and 60% of the atoms' spin on one N, it has 1 O at 1.39 Å, 2 Hf at 2.18 to 2.26 Å and 1 Sr at 2.66 Å, where O had 2 Hf at 2.08 Å and 1 Sr at 2.53 Å, and one O atom has moved 1.4 Å towards the defect's site. At a charge of +3, with two unpaired electrons and 82% of the atoms' spin on one N and one O, it has 1 O at 1.29 Å and 1 Sr at 2.66 Å, where O had 2 Hf at 2.08 Å and 1 Sr at 2.53 Å (of which 2 Hf are now 2.35 Å away), and lies 0.4 Å off the site, and one O atom has moved 1.4 Å towards the defect's site.", "These energies put the crystal 8 meV per atom above its competing phases of other formulas, which is within the functional's error, so it is taken as level with them, which narrows the chemical potentials' range or fixes them.", "At a charge of 0 the defect can capture an electron from the conduction-band bottom, which frees 3.69 eV. The energy that the atoms then give to phonons is too sensitive to the small forces that were left on the initial structure, so it isn't given, and nor is what follows from it. Any error in HSE06's gap passes into these energies.", "N₂ and O₂ are taken as no richer than at 1000 K and 1 bar, and all else is at 0 K. With the Fermi level near enough to the valence-band top, or less than 1.43 eV below the conduction-band bottom, its energy is below zero, so it would form until it had pushed the Fermi level back.", "With two or more holes, this defect may have a lower structure than the search found, since the atoms around it can then bond or move in more ways than were tried. So the values that this is likeliest to change aren't given, and the others are for the structures that were found."]}, "run_times": {"this_property": ["Our DFT code, r²SCAN single point (20 atoms, 36 k-points): 29 s on 4 vCPUs (Intel Xeon).", "Our DFT code, HSE06 single point with band energies (20 atoms, 24 k-points, bands at 1 k-point): 89 s on 16 vCPUs (Intel Xeon).", "Our DFT code, r²SCAN single point with band energies (20 atoms, 64 k-points, bands at 4 k-points): 43 s on 4 vCPUs (Intel Xeon).", "Our DFT code, r²SCAN DFPT Γ-point phonons, permittivity and Born charges with their ground state (20 atoms, 36 k-points, further k-points of its own for the field's response): 1.8 min on 16 vCPUs (Intel Xeon).", "pydefect, finite-size charge corrections, 25 runs: 1 to 2 s each on 4 vCPUs (AMD EPYC), summing to 45 s.", "Our DFT code, r²SCAN single point, 6 runs (80 atoms, 1 k-point): from 24 s to 2.8 min (spin-polarised) on 4 vCPUs (Intel Xeon), summing to 11 min.", "Its runs, timed or not, include those on the perfect crystal, and any on an element, but not those behind its hull of competing phases."]}}